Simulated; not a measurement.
{"formula": "Zr3Zn5", "space_group": "Cmmm", "property": "plasma frequency and Fermi velocity", "method": {"name": "r²SCAN", "program": "The DFT code and BoltzTraP2 26.3.1", "known_error": "In our tests on 28 metals, its plasma frequencies missed the measured ones by 13% in the median and were mostly too high, most of all in the magnets Fe and FeSn, at 1.7 and 2.6 times the measured."}, "notes": ["BoltzTraP2 interpolated the bands from 258 irreducible k-points. The sums over the Fermi surface are at 300 K, without spin–orbit coupling. The plasma frequency is Drude's, unscreened. All electrons are taken to have one mean free path λ, which isn't calculated. Correlations that make electrons heavier are left out."], "structure": {"cell": {"a": 6.708, "b": 9.176, "c": 4.525}, "sites": [["Zr", "2a", 0, 0, 0], ["Zr", "4j", 0, 0.2735, 0.5], ["Zn", "2b", 0.5, 0, 0], ["Zn", "4e", 0.25, 0.25, 0], ["Zn", "4h", 0.2301, 0, 0.5]], "relaxed_in": "r²SCAN", "starting_structure": "a calculated one from the Alexandria database"}, "values": {"plasma_frequency_eV": 3.56, "rms_fermi_velocity_1e5_m_per_s": 4.72, "resistivity_times_mean_free_path_1e-16_ohm_m2": 18.8, "lowest_plasma_frequency_eV": 3.35, "highest_plasma_frequency_eV": 3.67, "resistivity_times_mean_free_path_along_best_axis_1e-16_ohm_m2": 17.4, "resistivity_times_mean_free_path_along_worst_axis_1e-16_ohm_m2": 20.9}, "ground_state": {"method": "r²SCAN", "program": "dft", "energy_above_hull_meV_per_atom": 106, "magnetic_order": "none"}, "notes_on_the_results": {"notes": ["The plasma frequency is 3.67 eV along b, 3.66 along a and 3.35 along c, with a root mean square of 3.56. On their own k-mesh, these sums have 0.38 states per eV and atom at the Fermi level.", "The resistivity times λ is 17.4 × 10⁻¹⁶ Ω m² along a, 18.3 along b and 20.9 along c, with a harmonic mean of 18.8.", "The remaining notes are on the crystal's structure and ground state.", "Another structure of this formula, one from Alexandria in space group Cmcm, lies 60 meV per atom below the crystal."]}, "run_times": {"this_property": ["r²SCAN single point with band energies (8 atoms, 288 k-points, bands at 96 k-points): 21 s on 4 vCPUs (Intel Xeon).", "r²SCAN single point with band energies, 2 runs (8 atoms, 288 k-points): 14 s (bands at 258 k-points) and 16 s (bands at 320 k-points) on 16 vCPUs (Intel Xeon).", "BoltzTraP2, band interpolation and Boltzmann transport, 2 runs (8 atoms, 4 bands): 3 s (96 irreducible k-points) and 3 s (258 irreducible k-points) on 4 vCPUs (AMD EPYC).", "Together these used 9.8 vCPU-minutes."]}}